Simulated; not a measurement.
{"formula": "Ba2Sr6MnTi7O22", "space_group": "Cmm2", "property": "orbital make-up of the electronic states", "method": {"name": "r²SCAN+U (U = 1.7 eV on Mn and 1.4 eV on Ti), with Löwdin's projections of the states", "program": "our DFT code", "known_error": "In our tests on eleven compounds of Cr to Ni, VASP's U, which acts on other orbitals than our DFT code's, gave the d states 1 to 9 points more of the valence edge, in one made the lowest empty state another band's, and moved the d states' centre up by up to 0.4 eV and the anion's p down by up to 0.6 in the five where those were compared, while another choice of orbitals often changes a share by 10 to 60% of itself."}, "notes": ["Our DFT code projects the states on free atoms' orbitals, made orthogonal by Löwdin's method, and our own script averages over energy, so counts and shares are approximate.", "A shell's centre is the mean energy of the middle 80% of its filled states, over all its element's atoms, and its marks are the means around their 10% and 90% points. Its count includes its share of the bonds, so a formally empty shell has one too.", "What a shell has below the lowest energy that is counted, as in the 2s bands of N, O and F, is left out, so its count can be short.", "Energies are from the valence-band top, and states are counted down to −12 eV, or −17 for Ba 5p. A shell may have gaps between its marks, so its centre is a mean and needn't be a level. Weight in a distant band can pull a mark far out, and the centre too.", "The U lowers the filled states of the shell that it acts on and raises the empty ones, so these figures depend on its size.", "The shares of the highest filled and the lowest empty state are means over any states that are degenerate with them. Those within 0.3 eV can differ, since a flatter band nearby can outweigh that state.", "The rest of the states lies in shells that aren't named, such as most elements' outer s, or in no orbital, as between the atoms. Most metals' empty p shells aren't projected on, so their neighbours' counts and shares take in part of that weight.", "The empty d shells of Ba and Sr are projected on for the shares, and not for the counts.", "The d shells of Ba and Sr are wide enough to take in part of the neighbours' states, so their weight in the filled states can be too high.", "These states are calculated without spin–orbit coupling, which would split Ba 5p.", "The remaining notes are on the crystal's structure and ground state.", "In our tests on oxides, the gap in r²SCAN with a U missed measured ones by 0.5 eV on average, and was about as often too wide as too narrow.", "r²SCAN+U can choose the wrong magnetic order, or give one to a crystal that really has none."], "caution": "The crystal's structure or ground state is in some doubt; see the notes after the results.", "values": {"filled_shells": {"Ba 5p": {"electrons_per_atom": 5.9, "centre_eV": -12.11, "lower_mark_eV": -12.3, "upper_mark_eV": -10.3}, "Mn 3d": {"electrons_per_atom": 5.2, "centre_eV": -3.33, "lower_mark_eV": -5.4, "upper_mark_eV": -0.7}, "Ti 3d": {"electrons_per_atom": 2.0, "centre_eV": -4.82, "lower_mark_eV": -6.0, "upper_mark_eV": -2.0}, "O 2p": {"electrons_per_atom": 5.1, "centre_eV": -4.0, "lower_mark_eV": -5.8, "upper_mark_eV": -2.4}}, "shares_within_0.3_eV_of_the_valence_band_top_percent": {"Ti 3d": 29, "Mn 3d": 27, "O 2p": 22, "Sr 4d": 6, "Ba 5d": 2, "the rest": 13}, "shares_within_0.3_eV_of_the_conduction_band_bottom_percent": {"Ti 3d": 94, "O 2p": 3, "Sr 4d": 2, "Ba 5d": 1}, "shares_of_the_highest_filled_state_percent": {"Mn 3d": 49, "O 2p": 39, "Ti 3d": 6, "the rest": 6}, "shares_of_the_lowest_empty_state_percent": {"Ti 3d": 97, "Sr 4d": 2, "Ba 5d": 1}}, "structure": {"cell": {"a": 11.183, "b": 11.233, "c": 7.792}, "sites": [["Ba", "4d", 0.2477, 0, 0.0012], ["Sr", "4d", 0.2575, 0, 0.4948], ["Sr", "4e", 0, 0.2567, 0.4949], ["Sr", "4e", 0, 0.2559, 0.0043], ["Mn", "2a", 0, 0, 0.2778], ["Ti", "2a", 0, 0, 0.7297], ["Ti", "2b", 0, 0.5, 0.2492], ["Ti", "2b", 0, 0.5, 0.7473], ["Ti", "4c", 0.25, 0.25, 0.2523], ["Ti", "4c", 0.25, 0.25, 0.7459], ["O", "2b", 0, 0.5, 0.4978], ["O", "2b", 0, 0.5, 0.9968], ["O", "4c", 0.25, 0.25, 0.4996], ["O", "4c", 0.25, 0.25, 0.9926], ["O", "8f", 0.122, 0.1236, 0.7386], ["O", "8f", 0.1231, 0.3756, 0.2509], ["O", "8f", 0.1239, 0.3745, 0.7433], ["O", "8f", 0.127, 0.1304, 0.2507]], "relaxed_in": "r²SCAN+U (U = 1.7 eV on Mn and 1.4 eV on Ti)", "starting_structure": "a calculated one from the Materials Project"}, "ground_state": {"method": "r²SCAN+U", "program": "our DFT code", "energy_above_hull_meV_per_atom": 64, "magnetic_order": "antiferromagnetic"}, "notes_on_the_results": {"notes": ["The highest energy at which Ba 5p holds most of the states is −11.85 eV, and the next band begins 5.25 eV above that.", "The remaining notes are on the crystal's structure and ground state.", "The lowest calculated mixture of competing phases rests on the fitted energy of Mn, with which that metal's compounds are usually off by 0.1 eV for each of its atoms, and seldom by over 0.3. Alloys and other metal-rich compounds of Mn are left out in r²SCAN+U, and one of them might lower the mixture.", "In rougher runs, whose k-points may differ, another magnetic order lies only 1.7 meV per Mn above the one that is given, and has a gap in r²SCAN+U that is about 0.5 eV narrower."]}, "run_times": {"this_property": ["Our DFT code, r²SCAN+U single point with density of states, 2 runs (76 atoms, 4×4×4 k-mesh, 7×7×7 k-mesh for the density of states, spin-polarised): 36 to 41 min each on 16 vCPUs (AMD EPYC).", "Of these, the runs added for the analysis of the shells (methods run: r²SCAN+U) used 11 vCPU-hours.", "Of these, the runs added for the analysis of the band edges (methods run: r²SCAN+U) used 9.5 vCPU-hours.", "A calculation may also rest on runs that weren't added for it."]}}